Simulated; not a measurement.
{"formula": "Y3Au3Bi4", "space_group": "I-43d", "property": "point defect", "of": {"defect": "interstitial Au"}, "method": {"name": "r²SCAN+rVV10 supercell at one k-point, searched from several starting structures in PBEsol, corrected for its size, and set against HSE06's band edges", "program": "VASP 6.6.1, with our DFT code for the band edges and the permittivity, and pydefect 0.10.1 for the correction"}, "notes": ["Charges from +3 to −1 were calculated, in a supercell of 60 atoms whose images lie 10.1 Å apart. There, at one mean-value k-point, away from Γ, VASP relaxed ten defect structures with PBEsol, and then, with r²SCAN+rVV10, the best at each charge that the defect held. A relaxation stops, often at its first step in the second functional, once it is predicted to gain under 4 meV more in the first or 8 meV in the second, and that gain is counted. One that runs out of steps may have up to 50 meV left. The size correction (after Kumagai and Oba) uses a static permittivity of 38.", "Where Au has a partly filled d or f shell, its levels are less sure, since r²SCAN misplaces such a shell.", "Only its likeliest places were calculated, so a lower one may have been missed. Only the nearest neighbours are listed, so longer bonds may be left out.", "The remaining notes are on the crystal's structure and ground state.", "Without spin–orbit coupling, the gap in r²SCAN+rVV10 of a compound of Pb, Bi or Po can be far wider than the real one, as it is in PbTe and Bi₂Te₃.", "With spin–orbit coupling a gap in r²SCAN+rVV10 is usually too narrow, so it needn't be nearer the real one than the gap without."], "caution": "The crystal's structure or ground state is in some doubt; see the notes after the results.", "values": {"host_band_gap_eV": 0.74, "stable_charges": [1, 0], "transition_levels": [{"charges": "+1/0", "above_valence_band_eV": 0.74, "below_conduction_band_eV": 0.0, "kind": "shallow donor"}], "formation_energy_with_fermi_level_at_valence_band_top_eV": {"+1": 0.15, "0": 0.89, "-1": 2.33}, "formation_energy_with_fermi_level_in_mid_gap_eV": 0.52, "growth_for_these_energies": {"favours_the_defect": "most", "chemical_potentials_from_elements_at_0_K_eV": {"Au": -0.23}, "in_equilibrium_with": ["elemental Bi", "solid YAu₃ from the Materials Project"]}, "opposite_growth": {"chemical_potentials_from_elements_at_0_K_eV": {"Au": -0.27}, "in_equilibrium_with": ["elemental Bi", "solid YBi from the Materials Project"], "adds_to_formation_energy_eV": 0.04}}, "structure": {"cell": {"a": 10.061}, "sites": [["Y", "12a", 0.375, 0, 0.25], ["Au", "12b", 0.875, 0, 0.25], ["Bi", "16c", 0.0904, 0.0904, 0.0904]], "relaxed_in": "r²SCAN+rVV10", "starting_structure": "a calculated one from the Alexandria database"}, "ground_state": {"method": "r²SCAN+rVV10", "program": "our DFT code", "energy_above_hull_meV_per_atom": 0, "magnetic_order": "none"}, "notes_on_the_results": {"notes": ["Aligned by the mean electrostatic potential, HSE06's valence-band top lies 0.11 eV below r²SCAN+rVV10's, and its conduction-band bottom 0.07 eV above r²SCAN+rVV10's, whose gap is 0.57 eV with the supercell's settings. These values leave out spin–orbit coupling, which narrows the ground state's gap by 0.18 eV. Unless it is said below, a deep level stays put while those edges move, so its depth changes by that edge's shift.", "The level (+1/0) is shallow: no deeper state of its electron was found by a search that began in PBEsol, and a hydrogen-like model with a calculated band mass of 0.19 free-electron masses binds it by under 0.01 eV. No negative state was found to be stable in the gap (though the crossing (+1/−1) lies only 0.35 eV inside the conduction band).", "At a charge of +1, it has 2 Bi at 2.69 to 2.73 Å, 3 Y at 2.90 Å and 3 Au at 2.95 Å.", "At a charge of −1 it or the atoms near it can rearrange, but the best such structure that was found misses being stable by 0.70 eV where it comes nearest: it has 2 Bi at 2.72 to 2.75 Å, 3 Au at 2.86 to 2.91 Å and 3 Y at 2.89 Å, and one Bi atom has moved 0.7 Å away from it.", "From its element at 0 K, whatever else that would form, it costs 0.23 eV less.", "The remaining notes are on the crystal's structure and ground state.", "The ground state's band edges weren't searched for again with spin–orbit coupling, so its gap with that may be too wide."], "on_the_method": {"known_error": "This sort of defect wasn't checked systematically, but donors' levels deeper than 0.1 eV were 0.4 eV from measured ones on average, and anion vacancies' 0.6 eV; formation energies were 0.5 eV off for Schottky and Frenkel pairs, nearly all in halides, and a like calculation of neutral oxygen vacancies was 0.8 eV off."}}, "run_times": {"this_property": ["Our DFT code, r²SCAN single point, 2 runs (20 atoms): 17 s (3×3×3 k-mesh) and 31 s (5×5×5 k-mesh) on 4 vCPUs (AMD EPYC).", "Our DFT code, r²SCAN single point with band energies, 3 runs (20 atoms, 4×4×4 k-mesh): from 13 s (bands at 20 k-points) to 18 s (bands at 19 k-points) on 16 vCPUs (AMD EPYC), summing to 47 s.", "Our DFT code, r²SCAN single point with band energies (20 atoms, 32 k-points, bands at 4 k-points): 23 s on 4 vCPUs (AMD EPYC).", "Our DFT code, HSE06 single point with band energies (20 atoms, 3×3×3 k-mesh, bands at 3 k-points): 2.8 min on 16 vCPUs (AMD EPYC).", "Our DFT code, r²SCAN DFPT Γ-point phonons, permittivity and Born charges with their ground state (20 atoms, 5×5×5 k-mesh, further k-points of its own for the field's response): 4.3 min on 16 vCPUs (AMD EPYC).", "pydefect, finite-size charge corrections, 10 runs: 2 to 4 s each on 4 vCPUs (AMD EPYC), summing to 25 s.", "Its runs, timed or not, include those on the perfect crystal, and any on an element, but not those behind its hull of competing phases."]}}